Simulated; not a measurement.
{"formula": "HfCoPdGa", "space_group": "F-43m", "property": "optical response and colour of a metal", "method": {"name": "r²SCAN", "program": "dft", "known_error": "In our tests on 21 metals, its reflectance near 633 nm missed the measured one by 4 percentage points in the median, but by 19 to 28 in copper, TiN and AuAl₂, and in an earlier test by 38 in VN."}, "notes": ["The spectrum is that of independent particles, without local fields or spin–orbit coupling. The free electrons' damping isn't calculated, but taken as 0.1 eV. The transitions between bands are smeared by 0.1 eV, and their lifetimes, which would smooth peaks and dips, are left out.", "A reflectance is a flat surface's at normal incidence, and the colour is that of its mirror reflection in daylight. They and ε are means over polarisations. The film is free-standing and has that mean ε, and the sunlight is AM1.5G. The sphere is far smaller than the wavelength, and a value for a range is a mean over photon energy. The dip is the lowest clear local minimum from 390 to 750 nm, and its place is only rough.", "These are the figures of the magnetic order that is given, and can change much with that order. The plasma energy and colour can be far off if the moments are false. Its magnetic order, with its orbitals, has less symmetry than the structure, and so adds to any difference between polarisations. Domains, or warmth, would average that part out.", "The lowest plasmon is taken as the first energy at which ε₁ rises through zero with an ε₂ under 2, or under 5 if that zero is sharp. The strongest peak of energy loss can lie far higher. Over 8 eV ε₁ often grazes zero, so the plasmon can be many eV wide, and another zero could have counted. Its energy hasn't been tested against measurement.", "The remaining notes are on the crystal's structure and ground state.", "r²SCAN puts the magnetic metals Cr, Fe and Co too low in energy beside many of their compounds, so one that has been made can seem unstable, most of all where that element is among its competing phases.", "r²SCAN can give a metal moments that are too large, or that the real one lacks, and can choose the wrong order."], "caution": "The crystal's structure or ground state is in some doubt; see the notes after the results.", "structure": {"cell": {"a": 6.237}, "sites": [["Hf", "4a", 0, 0, 0], ["Co", "4c", 0.25, 0.25, 0.25], ["Pd", "4d", 0.75, 0.75, 0.75], ["Ga", "4b", 0.5, 0.5, 0.5]], "relaxed_in": "r²SCAN", "starting_structure": "a calculated one from the Alexandria database"}, "values": {"unscreened_plasma_energy_of_free_electrons_eV": 3.58, "lowest_plasmon_eV": 14.48, "interband_onset_eV": null, "reflectance_percent": {"450 nm": 42, "550 nm": 47, "633 nm": 43, "650 nm": 44}, "permittivity_at_633_nm": {"ε1": 5.8, "ε2": 14}, "dip_in_reflectance": {"wavelength_nm": 610, "reflectance_percent": 43}, "interband_ε2": {"0.5 eV": 13, "0.75 eV": 18, "1 eV": 38, "1.25 eV": 24, "1.5 eV": 22, "2 eV": 14, "3 eV": 13, "5 eV": 15}, "colour_CIELAB": {"L*": 73, "a*": -4, "b*": 3, "C*": 5}, "sunlight_absorbed_by_an_opaque_piece_percent": 50, "daylight_through_a_10_nm_film_percent": 27, "width_of_hyperbolic_range_eV": null, "absorption_of_a_small_sphere_in_water_um2_per_um3": {"400 to 700 nm": 13, "700 to 1350 nm": 5.6}, "mean_interband_ε2_from_800_to_2500_nm": 24}, "ground_state": {"method": "r²SCAN", "program": "dft", "energy_above_hull_meV_per_atom": 52, "magnetic_order": "antiferromagnetic"}, "notes_on_the_results": {"notes": ["The mean ε₁ first rises through zero at 0.59 eV, but with an ε₂ of 17 that is too damped to count as a plasmon. The lowest zero that is sharp, or has little loss, is the plasmon at 14.48 eV.", "Up to 8 eV, the mean ε₂ of the transitions between bands has local peaks of 38 at 1.0 eV, 18 at 2.3 eV and 16 at 4.8 eV. It is already over 1 at 0.3 eV, the lowest energy that is looked at, so no onset is given. A clear window, in which it stays under 1 just above the plasmon, is looked for only where the plasmon lies under 5 eV.", "At 633 nm, depending on the polarisation, the reflectance runs from 39 to 45%, a contrast of 6 points.", "The absorption of a small sphere of it in water has no strong, clear peak between 0.5 and 5 eV, but rises to 35 μm² per μm³ by 5 eV. The sphere's plasmon needs ε₁ near −3.5 and a small ε₂.", "From 4.94 eV to 5.02 eV, ε₁ is negative for one polarisation and positive for another. But to count as hyperbolic it has to be larger in size than ε₂ in both, and no such range is 0.05 eV wide. Within that stretch it comes nearest at 4.98 eV, where ε is −0.31 + 15i along c and 0.33 + 15i along a.", "The order of its spins splits polarisations that the structure makes alike, so its contrast between polarisations and any hyperbolic range may owe something to that order, and aren't given as values.", "The remaining notes are on the crystal's structure and ground state.", "The crystal's relaxation moved far from the starting structure.", "The crystal's relaxation began in space group I-4m2 with 4 atoms in the primitive cell, and ended within 0.03 Å of the higher symmetry of space group F-43m.", "In its magnetic order, a distortion strains the crystal by up to 0.3%, which is averaged out in the structure that is given."]}, "run_times": {"this_property": ["r²SCAN single point with independent-particle optics (8 atoms, 1,728 k-points, 144 bands, k·p interpolation between the k-points, spin-polarised): 4.0 min on 16 vCPUs (Intel Xeon)."]}}